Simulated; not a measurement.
{"series": "Ions by the loss of OMe from Sc(OMe)ₙ, in the gas", "what_changes": "the number of OMe ligands, n", "about": "These values are gathered from the members' own records, and the series may have further members that aren't given here. A pair of members is compared in the methods that have both. The methods disagree on it if two put it in opposite orders, each by more than any stated margin, and it's otherwise too close to tell if one is within that margin. Signs are counted likewise. A percentage is null where the mean size is within the margin. Agreement between methods doesn't show that they're right.", "quantities": [{"quantity": "the threshold at 0 K of dissociative attachment, with the electron on what is lost, in eV", "methods_and_checks": ["A threshold is the least energy that an electron has to bring for the parts at rest, with no barrier or resonance calculated, and a negative one means that the step gives out energy. Single points in PySCF, in a triple-zeta basis with diffuse functions (quadruple zeta for CCSD(T)), on ωB97X-D3(BJ) structures, with a shared spin–orbit shift and, unless the value is vertical, zero-point energy. A member may never have been made. Each ion has the lowest form that any start reached. Other isomers weren't searched for, and may lie lower. Thresholds of attachment aren't checked against measurements."], "members": [{"member": "e⁻ + Sc(OMe) → Sc + OCH3⁻", "note": "In the reference determinant of CCSD(T), Sc(OMe) is a mixture of spins (⟨S²⟩ is 0.22, against 0.00 for a pure singlet), which makes CCSD(T) and B2GP-PLYP-D3(BJ) less sure.", "ωB97M-V": 2.89, "PBE0-D3(BJ)": 3.0, "r²SCAN-D4": 3.21, "B2GP-PLYP-D3(BJ)": 3.02, "CCSD(T)": 3.22}, {"member": "e⁻ + Sc(OMe)2 → Sc(OMe) + OCH3⁻", "note": "In the reference determinant of CCSD(T), Sc(OMe) is a mixture of spins (⟨S²⟩ is 0.22, against 0.00 for a pure singlet), which makes CCSD(T) and B2GP-PLYP-D3(BJ) less sure.", "ωB97M-V": 3.02, "PBE0-D3(BJ)": 3.21, "r²SCAN-D4": 3.24, "B2GP-PLYP-D3(BJ)": 3.21, "CCSD(T)": 3.09}, {"member": "e⁻ + Sc(OMe)3 → Sc(OMe)2 + OCH3⁻", "ωB97M-V": 3.37, "PBE0-D3(BJ)": 3.28, "r²SCAN-D4": 3.29, "B2GP-PLYP-D3(BJ)": 3.42, "CCSD(T)": 3.48}], "agreement": {"margin": 0.05, "all methods": {"on_each_member's_sign": {"agree": 3, "disagree": 0}, "on_each_pair's_order": {"agree": 1, "disagree": 1, "too_close_to_tell": 1}}, "PBE0-D3(BJ) against ωB97M-V": {"on_each_member's_sign": {"agree": 3, "disagree": 0}, "on_each_pair's_order": {"agree": 3, "disagree": 0}, "mean_difference": 0.07, "mean_absolute_difference_as_percent_of_the_mean_size": 4.2, "mean_absolute_difference_in_changes_between_members_as_percent_of_their_mean_size": 58.3}, "r²SCAN-D4 against ωB97M-V": {"on_each_member's_sign": {"agree": 3, "disagree": 0}, "on_each_pair's_order": {"agree": 1, "disagree": 0, "too_close_to_tell": 2}, "mean_difference": 0.153, "mean_absolute_difference_as_percent_of_the_mean_size": 6.7, "mean_absolute_difference_in_changes_between_members_as_percent_of_their_mean_size": 83.3}, "B2GP-PLYP-D3(BJ) against ωB97M-V": {"on_each_member's_sign": {"agree": 3, "disagree": 0}, "on_each_pair's_order": {"agree": 3, "disagree": 0}, "mean_difference": 0.123, "mean_absolute_difference_as_percent_of_the_mean_size": 4.0, "mean_absolute_difference_in_changes_between_members_as_percent_of_their_mean_size": 29.2}, "CCSD(T) against ωB97M-V": {"on_each_member's_sign": {"agree": 3, "disagree": 0}, "on_each_pair's_order": {"agree": 2, "disagree": 1}, "mean_difference": 0.17, "mean_absolute_difference_as_percent_of_the_mean_size": 5.5, "mean_absolute_difference_in_changes_between_members_as_percent_of_their_mean_size": 54.2}}}, {"quantity": "the threshold at 0 K of dissociative ionisation, in eV", "methods_and_checks": ["A threshold is the least energy that an electron has to bring for the parts at rest, with no barrier or resonance calculated, and a negative one means that the step gives out energy. Single points in PySCF, in a triple-zeta basis with diffuse functions (quadruple zeta for CCSD(T)), on ωB97X-D3(BJ) structures, with a shared spin–orbit shift and, unless the value is vertical, zero-point energy. A member may never have been made. Each ion has the lowest form that any start reached. Other isomers weren't searched for, and may lie lower. The check that follows covers only the members that are marked as within it. On 16 measured thresholds of dissociative ionisation (of halomethanes, three hydrides and three carbonyls), ωB97M-V is off by a mean of 0.25 eV (2.1%), which passes the limit of 3% that was set beforehand, as do its trends."], "members": [{"member": "e⁻ + Sc(OMe) → Sc⁺ + OCH3 + 2 e⁻", "note": "ωB97M-V is 0.50 eV from CCSD(T) for this value, so the main value is unsure. In the reference determinant of CCSD(T), Sc(OMe) is a mixture of spins (⟨S²⟩ is 0.22, against 0.00 for a pure singlet), which makes CCSD(T) and B2GP-PLYP-D3(BJ) less sure. Its own record has more doubts.", "ωB97M-V": 10.82, "PBE0-D3(BJ)": 10.71, "r²SCAN-D4": 10.73, "B2GP-PLYP-D3(BJ)": 10.99, "CCSD(T)": 11.32}, {"member": "e⁻ + Sc(OMe)2 → Sc(OMe)⁺ + OCH3 + 2 e⁻", "note": "ωB97M-V is 0.58 eV from CCSD(T) for this value, so the main value is unsure.", "ωB97M-V": 10.6, "PBE0-D3(BJ)": 10.62, "r²SCAN-D4": 10.51, "B2GP-PLYP-D3(BJ)": 10.97, "CCSD(T)": 11.18}, {"member": "e⁻ + Sc(OMe)3 → Sc(OMe)2⁺ + OCH3 + 2 e⁻", "ωB97M-V": 10.51, "PBE0-D3(BJ)": 10.36, "r²SCAN-D4": 10.27, "B2GP-PLYP-D3(BJ)": 10.63, "CCSD(T)": 10.77}], "agreement": {"margin": 0.05, "all methods": {"on_each_member's_sign": {"agree": 3, "disagree": 0}, "on_each_pair's_order": {"agree": 2, "disagree": 0, "too_close_to_tell": 1}}, "PBE0-D3(BJ) against ωB97M-V": {"on_each_member's_sign": {"agree": 3, "disagree": 0}, "on_each_pair's_order": {"agree": 3, "disagree": 0}, "mean_difference": -0.08, "mean_absolute_difference_as_percent_of_the_mean_size": 0.9, "mean_absolute_difference_in_changes_between_members_as_percent_of_their_mean_size": 54.8}, "r²SCAN-D4 against ωB97M-V": {"on_each_member's_sign": {"agree": 3, "disagree": 0}, "on_each_pair's_order": {"agree": 3, "disagree": 0}, "mean_difference": -0.14, "mean_absolute_difference_as_percent_of_the_mean_size": 1.3, "mean_absolute_difference_in_changes_between_members_as_percent_of_their_mean_size": 48.4}, "B2GP-PLYP-D3(BJ) against ωB97M-V": {"on_each_member's_sign": {"agree": 3, "disagree": 0}, "on_each_pair's_order": {"agree": 2, "disagree": 0, "too_close_to_tell": 1}, "mean_difference": 0.22, "mean_absolute_difference_as_percent_of_the_mean_size": 2.1, "mean_absolute_difference_in_changes_between_members_as_percent_of_their_mean_size": 80.6}, "CCSD(T) against ωB97M-V": {"on_each_member's_sign": {"agree": 3, "disagree": 0}, "on_each_pair's_order": {"agree": 3, "disagree": 0}, "mean_difference": 0.447, "mean_absolute_difference_as_percent_of_the_mean_size": 4.2, "mean_absolute_difference_in_changes_between_members_as_percent_of_their_mean_size": 103.2}}}, {"quantity": "the threshold at 0 K of dissociative attachment, with the electron on what remains, in eV", "methods_and_checks": ["A threshold is the least energy that an electron has to bring for the parts at rest, with no barrier or resonance calculated, and a negative one means that the step gives out energy. Single points in PySCF, in a triple-zeta basis with diffuse functions (quadruple zeta for CCSD(T)), on ωB97X-D3(BJ) structures, with a shared spin–orbit shift and, unless the value is vertical, zero-point energy. A member may never have been made. Each ion has the lowest form that any start reached. Other isomers weren't searched for, and may lie lower. Thresholds of attachment aren't checked against measurements."], "members": [{"member": "e⁻ + Sc(OMe)2 → Sc(OMe)⁻ + OCH3", "ωB97M-V": 4.05, "PBE0-D3(BJ)": 4.04, "r²SCAN-D4": 4.12, "B2GP-PLYP-D3(BJ)": 4.39, "CCSD(T)": 4.35}, {"member": "e⁻ + Sc(OMe)3 → Sc(OMe)2⁻ + OCH3", "ωB97M-V": 4.16, "PBE0-D3(BJ)": 4.08, "r²SCAN-D4": 4.19, "B2GP-PLYP-D3(BJ)": 4.29, "CCSD(T)": 4.2}], "agreement": {"margin": 0.05, "all methods": {"on_each_member's_sign": {"agree": 2, "disagree": 0}, "on_each_pair's_order": {"agree": 0, "disagree": 1}}, "PBE0-D3(BJ) against ωB97M-V": {"on_each_member's_sign": {"agree": 2, "disagree": 0}, "on_each_pair's_order": {"agree": 0, "disagree": 0, "too_close_to_tell": 1}, "mean_difference": -0.045, "mean_absolute_difference_as_percent_of_the_mean_size": 1.1, "mean_absolute_difference_in_changes_between_members_as_percent_of_their_mean_size": 63.6}, "r²SCAN-D4 against ωB97M-V": {"on_each_member's_sign": {"agree": 2, "disagree": 0}, "on_each_pair's_order": {"agree": 1, "disagree": 0}, "mean_difference": 0.05, "mean_absolute_difference_as_percent_of_the_mean_size": 1.2, "mean_absolute_difference_in_changes_between_members_as_percent_of_their_mean_size": 36.4}, "B2GP-PLYP-D3(BJ) against ωB97M-V": {"on_each_member's_sign": {"agree": 2, "disagree": 0}, "on_each_pair's_order": {"agree": 0, "disagree": 1}, "mean_difference": 0.235, "mean_absolute_difference_as_percent_of_the_mean_size": 5.7, "mean_absolute_difference_in_changes_between_members_as_percent_of_their_mean_size": 190.9}, "CCSD(T) against ωB97M-V": {"on_each_member's_sign": {"agree": 2, "disagree": 0}, "on_each_pair's_order": {"agree": 0, "disagree": 1}, "mean_difference": 0.17, "mean_absolute_difference_as_percent_of_the_mean_size": 4.1, "mean_absolute_difference_in_changes_between_members_as_percent_of_their_mean_size": 236.4}}}]}